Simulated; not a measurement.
{"formula": "SrCa2MgAu4", "space_group": "R-3m", "property": "plasma frequency and Fermi velocity", "method": {"name": "r²SCAN", "program": "The DFT code and BoltzTraP2 26.3.1", "known_error": "In our tests on 28 metals, its plasma frequencies missed the measured ones by 13% in the median and were mostly too high, most of all in the magnets Fe and FeSn, at 1.7 and 2.6 times the measured."}, "notes": ["BoltzTraP2 interpolated the bands from 826 irreducible k-points. The sums over the Fermi surface are at 300 K, without spin–orbit coupling. The plasma frequency is Drude's, unscreened. All electrons are taken to have one mean free path λ, which isn't calculated. Correlations that make electrons heavier are left out."], "structure": {"cell": {"a": 5.043, "c": 25.701}, "sites": [["Sr", "3a", 0, 0, 0], ["Ca", "6c", 0, 0, 0.2413], ["Mg", "3b", 0, 0, 0.5], ["Au", "6c", 0, 0, 0.1264], ["Au", "6c", 0, 0, 0.3927]], "relaxed_in": "r²SCAN", "starting_structure": "a calculated one from the Alexandria database"}, "values": {"plasma_frequency_eV": 4.21, "rms_fermi_velocity_1e5_m_per_s": 5.1, "resistivity_times_mean_free_path_1e-16_ohm_m2": 16.2, "lowest_plasma_frequency_eV": 3.89, "highest_plasma_frequency_eV": 4.36, "resistivity_times_mean_free_path_along_best_axis_1e-16_ohm_m2": 15.1, "resistivity_times_mean_free_path_along_worst_axis_1e-16_ohm_m2": 19.0}, "ground_state": {"method": "r²SCAN", "program": "dft", "energy_above_hull_meV_per_atom": 69, "magnetic_order": "none"}, "notes_on_the_results": {"notes": ["The plasma frequency is 4.36 eV in the ab plane and 3.89 along c, with a root mean square of 4.21. On their own k-mesh, these sums have 0.61 states per eV and atom at the Fermi level.", "The resistivity times λ is 15.1 × 10⁻¹⁶ Ω m² in the ab plane and 19.0 along c, with a harmonic mean of 16.2."]}, "run_times": {"this_property": ["r²SCAN single point with band energies (8 atoms, 256 k-points, bands at 58 k-points): 19 s on 4 vCPUs (AMD EPYC).", "r²SCAN single point with band energies, 6 runs (8 atoms, 256 k-points): from 9 s (bands at 132 k-points) to 25 s (bands at 320 k-points) on 16 vCPUs (AMD EPYC), summing to 89 s.", "BoltzTraP2, band interpolation and Boltzmann transport, 4 runs (8 atoms, 5 bands): from 5 s (58 irreducible k-points) to 17 s (826 irreducible k-points) on 4 vCPUs (AMD EPYC), summing to 33 s.", "Together these used 27 vCPU-minutes."]}}